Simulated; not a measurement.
{"formula": "La2SnO5", "space_group": "Pbam", "property": "effective masses", "method": {"name": "r²SCAN without spin–orbit coupling or phonons, as the bare bands' conductivity masses, averaged over each edge's carriers at 300 K", "program": "The DFT code and BoltzTraP2 26.3.1", "known_error": "In our tests against HSE06 with spin–orbit coupling, r²SCAN's mean masses were 8% off for the electrons of 12 semiconductors and 13% off for the holes of nine, which were mostly too light."}, "notes": ["A carrier's mass is the harmonic mean over directions.", "The distance to the next band is the least at one k-point, among the states within 0.1 eV of the edge.", "Coordinates of k are in the reciprocal axes of the conventional cell.", "The remaining notes are on the crystal's structure and ground state.", "The gap in r²SCAN is typically 20 to 30% too narrow, by our tests."], "values": {"electron_mass_mₑ": 0.44, "electron_masses_by_direction_mₑ": {"along c": 0.34, "along b": 0.49, "along a": 0.55}, "electron_density_of_states_mass_mₑ": 0.44, "effective_density_of_conduction_states_at_300_K_per_cm3": 7.2e+18, "conduction_bottom_at": "Γ", "distance_to_the_next_conduction_band_eV": 0.26, "hole_mass_mₑ": 2.3, "hole_masses_by_direction_mₑ": {"along a": 1.3, "along c": 3.2, "along b": 4.6}, "hole_density_of_states_mass_mₑ": 3.7, "effective_density_of_valence_states_at_300_K_per_cm3": 1.8e+20, "valence_top_at": "near k = (0, 0, 0.11)", "distance_to_the_next_valence_band_eV": 0.0}, "structure": {"cell": {"a": 6.606, "b": 9.72, "c": 3.393}, "sites": [["La", "4g", 0.0582, 0.3322, 0], ["Sn", "2b", 0, 0, 0.5], ["O", "2d", 0, 0.5, 0.5], ["O", "4g", 0.1692, 0.0732, 0], ["O", "4h", 0.1455, 0.8111, 0.5]], "relaxed_in": "r²SCAN", "starting_structure": "a calculated one from the Open Quantum Materials Database"}, "ground_state": {"method": "r²SCAN", "program": "dft", "energy_above_hull_meV_per_atom": 80, "magnetic_order": "none"}, "run_times": {"this_property": ["r²SCAN single point with band energies, 5 runs (16 atoms, 48 k-points): from 9 s (bands at 60 k-points) to 16 s (bands at 213 k-points) on 16 vCPUs (AMD EPYC), summing to 66 s.", "r²SCAN single point with band energies, 2 runs (16 atoms, 48 k-points): 8 s (bands at 1 k-point) and 22 s (bands at 57 k-points) on 4 vCPUs (AMD EPYC).", "BoltzTraP2, band interpolation and Boltzmann transport (16 atoms, 4 bands, 503 irreducible k-points): 17 s on 4 vCPUs (AMD EPYC).", "Together these used 21 vCPU-minutes."]}}